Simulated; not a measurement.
{"material": "amorphous Al₀.₆Dy₀.₄O₁.₅ on GaN", "family": "amorphous insulators on GaN and silicon carbide", "design": {"channel": "GaN", "host": "Al", "guest": "Dy", "share": 0.4, "nitrogen": 0}, "what": "one cell of amorphous Al₀.₆Dy₀.₄O₁.₅", "formula": "Al26Dy18O66", "method": "Quenched from the melt with the learned potential PET-MAD, which also gave the vibrations, and relaxed with its cell in r²SCAN (our DFT code). The gap with vibrations is from one snapshot, so its difference from the gap at rest is noisy. A gap is at Γ. It passes over one filled level for every 20 anions, and up to as many empty ones that are spread over fewer than ten atoms. The optical permittivity is from r²SCAN in VASP.", "check_against_measurements": {"summary": "Barriers for holes were compared with 18 photoemission values from three groups, mostly of simple oxides on GaN. A change of insulator within one group's values was 0.63 eV off, against 1.03 eV for predicting no change, but among the metal oxides alone it was hardly better than predicting no change. Barriers for electrons failed the same check (1.6 eV off, no better than no change), and oxynitrides, the interface's own dipole and the other properties are unchecked.", "properties": {"barrier for holes": {"bar": "missed, with an error in a change of 0.63 eV, where 0.5 was allowed and predicting no change gives 1.03", "least_change_taken_as_resolved": "0.65 eV"}}, "failed": {"barrier for electrons": "an error in a change of 1.63 eV, against a bar of 0.50 and 1.60 for predicting no change"}}, "known_limit": "Against 12 measured cases on GaN and SiC, ten of this method's conduction edges were within about 0.8 eV, as often high as low. MgO's was about 3 eV too low, and that of an oxide of Al and Ti 1.5 eV too high. So a change in the barrier for electrons between insulators was no better than predicting none. Where our DFT code holds a lanthanide's 4f shell in the core, it uses pslibrary's PAW files with an added f projector. That projector was set by agreement with VASP, so a repeat in VASP isn't wholly independent.", "caveats": ["The learned potential treated Dy as Y. DFT has Dy with its 4f shell in the core, so the edges leave out any 4f levels.", "By our own rule, a cell is partly crystallised if its cations' strongest Bragg peak is over half a perfect crystal's. Glassy ones have 0.15 to 0.4 of it, and some lie between.", "The hybrid's gaps of these glasses can miss those of real films by about 2 eV either way. Silica's is 9.9 eV against a measured 8.9 (Afanas'ev and Stesmans, 2000), and MgO's barriers on GaN are 2.3 eV for holes and 0.1 for electrons, against a measured 1.2 and 2.8 (Supardan and colleagues, 2019)."], "quench_ps": 13.8, "partly_crystallised": false, "density_g_cm3": 5.432, "optical_permittivity_zz": 3.187, "gap_ev": {"r2scan": 4.128, "hse06": 5.178, "dielectric_dependent_pbe0": 6.519, "dielectric_dependent_pbe0_with_vibrations": 6.278}, "cations": {"Al": {"anions_around": 4.192, "median_bond_angstrom": 1.778}, "Dy": {"anions_around": 6.444, "median_bond_angstrom": 2.307}}, "largest_force_left_ev_angstrom": 0.029, "structure_from_learned_potential": {"lattice_angstrom": [[11.278, 0.0, 0.0], [0.0, 11.278, 0.0], [0.0, 0.0, 11.278]], "sites_fractional": [["Al", 0.0178, 0.6379, 0.0853], ["O", 0.7131, 0.6131, 0.0509], ["O", 0.335, 0.5634, 0.6038], ["Al", 0.8329, 0.3579, 0.7651], ["O", 0.1905, 0.0698, 0.9165], ["O", 0.7721, 0.6378, 0.5784], ["O", 0.4764, 0.7346, 0.9885], ["Dy", 0.5712, 0.8326, 0.8425], ["O", 0.2921, 0.2026, 0.0895], ["O", 0.098, 0.613, 0.9446], ["O", 0.1528, 0.2333, 0.7724], ["O", 0.4701, 0.4926, 0.7758], ["O", 0.9536, 0.3458, 0.669], ["O", 0.9401, 0.6816, 0.227], ["Dy", 0.3555, 0.4193, 0.4778], ["Al", 0.9312, 0.8309, 0.2739], ["Dy", 0.0604, 0.9419, 0.5177], ["O", 0.3247, 0.0778, 0.7007], ["Al", 0.1777, 0.0816, 0.7611], ["Al", 0.7764, 0.6749, 0.7304], ["O", 0.5818, 0.9258, 0.2412], ["Al", 0.5564, 0.4419, 0.6601], ["Al", 0.8295, 0.5523, 0.9533], ["O", 0.951, 0.9614, 0.9391], ["Dy", 0.9643, 0.6586, 0.4934], ["O", 0.7443, 0.4735, 0.2639], ["O", 0.5017, 0.3781, 0.3458], ["O", 0.6992, 0.8861, 0.9871], ["O", 0.9153, 0.514, 0.0804], ["Al", 0.851, 0.8702, 0.0196], ["Dy", 0.4756, 0.2488, 0.0775], ["O", 0.6134, 0.009, 0.7354], ["O", 0.0707, 0.758, 0.621], ["O", 0.1683, 0.3592, 0.5333], ["Al", 0.3333, 0.0701, 0.5473], ["Al", 0.553, 0.9387, 0.6093], ["O", 0.724, 0.3169, 0.4898], ["Dy", 0.6202, 0.6926, 0.4416], ["O", 0.2612, 0.9385, 0.503], ["O", 0.6572, 0.8708, 0.5169], ["O", 0.2743, 0.0059, 0.2424], ["Dy", 0.0258, 0.7457, 0.8105], ["Al", 0.207, 0.1367, 0.1963], ["O", 0.1294, 0.6557, 0.4134], ["O", 0.7277, 0.7103, 0.2801], ["Al", 0.0858, 0.0008, 0.0081], ["Al", 0.7436, 0.4693, 0.5417], ["Al", 0.7522, 0.2473, 0.949], ["Dy", 0.7296, 0.0773, 0.2016], ["O", 0.4647, 0.8293, 0.6713], ["Al", 0.1959, 0.872, 0.2104], ["O", 0.329, 0.7811, 0.2142], ["O", 0.8849, 0.5884, 0.8069], ["Dy", 0.2775, 0.7108, 0.0041], ["Al", 0.2301, 0.2275, 0.9403], ["Al", 0.3192, 0.5524, 0.7625], ["O", 0.3195, 0.1963, 0.4574], ["Al", 0.1678, 0.2355, 0.4363], ["O", 0.1589, 0.6304, 0.1546], ["O", 0.892, 0.2648, 0.3096], ["O", 0.0243, 0.4566, 0.2761], ["O", 0.0747, 0.8832, 0.3032], ["O", 0.3753, 0.2572, 0.8916], ["O", 0.297, 0.5271, 0.3234], ["O", 0.0652, 0.9853, 0.7172], ["O", 0.4854, 0.0403, 0.509], ["O", 0.5443, 0.4249, 0.0979], ["O", 0.7848, 0.4021, 0.9135], ["O", 0.1807, 0.4666, 0.7671], ["O", 0.0717, 0.1046, 0.1213], ["O", 0.1287, 0.3451, 0.9897], ["O", 0.4254, 0.7484, 0.4259], ["Dy", 0.492, 0.1802, 0.7711], ["O", 0.8526, 0.9153, 0.1704], ["Dy", 0.8833, 0.2085, 0.4958], ["Dy", 0.5371, 0.5471, 0.9473], ["Dy", 0.2921, 0.7519, 0.5938], ["O", 0.5662, 0.1697, 0.2317], ["O", 0.5861, 0.5186, 0.5257], ["Dy", 0.0004, 0.2916, 0.1433], ["Dy", 0.5732, 0.2188, 0.4244], ["O", 0.5203, 0.6145, 0.2546], ["O", 0.2675, 0.7068, 0.7921], ["O", 0.8129, 0.2043, 0.8076], ["O", 0.154, 0.8669, 0.0575], ["O", 0.0687, 0.1333, 0.4922], ["O", 0.9185, 0.7326, 0.9976], ["O", 0.6045, 0.2036, 0.9382], ["Al", 0.7812, 0.95, 0.4742], ["Al", 0.803, 0.6021, 0.1874], ["O", 0.8887, 0.8444, 0.4266], ["O", 0.4938, 0.3048, 0.6147], ["Dy", 0.6103, 0.7753, 0.1365], ["O", 0.8688, 0.0254, 0.5781], ["Al", 0.3773, 0.6588, 0.3032], ["O", 0.1532, 0.2501, 0.2846], ["Al", 0.5785, 0.4655, 0.244], ["Al", 0.881, 0.4171, 0.3299], ["Dy", 0.4242, 0.9332, 0.3385], ["Al", 0.1432, 0.559, 0.294], ["O", 0.8248, 0.2025, 0.0759], ["O", 0.3222, 0.5296, 0.9421], ["O", 0.6467, 0.6632, 0.8135], ["O", 0.7116, 0.4265, 0.6933], ["Al", 0.1727, 0.4772, 0.9244], ["O", 0.7444, 0.0793, 0.3953], ["O", 0.8838, 0.4794, 0.4696], ["Dy", 0.8593, 0.0128, 0.768], ["Al", 0.111, 0.3522, 0.6812], ["O", 0.8388, 0.8177, 0.7535]]}, "structure_after_r2scan": {"lattice_angstrom": [[11.028, -0.186, -0.057], [-0.186, 11.453, -0.04], [-0.057, -0.04, 11.338]], "sites_fractional": [["Al", 0.0177, 0.6443, 0.0856], ["O", 0.7112, 0.612, 0.0477], ["O", 0.3307, 0.5672, 0.6024], ["Al", 0.8306, 0.3497, 0.7607], ["O", 0.1922, 0.0781, 0.917], ["O", 0.7704, 0.6365, 0.5797], ["O", 0.476, 0.7342, 0.9894], ["Dy", 0.5692, 0.8255, 0.8402], ["O", 0.2922, 0.2101, 0.0914], ["O", 0.0951, 0.6117, 0.9461], ["O", 0.155, 0.2342, 0.7705], ["O", 0.4624, 0.4912, 0.7749], ["O", 0.9517, 0.341, 0.6634], ["O", 0.9424, 0.682, 0.2322], ["Dy", 0.3582, 0.4297, 0.4744], ["Al", 0.9289, 0.832, 0.2711], ["Dy", 0.0575, 0.9438, 0.5239], ["O", 0.3269, 0.0793, 0.7017], ["Al", 0.1779, 0.0846, 0.7625], ["Al", 0.773, 0.6717, 0.7321], ["O", 0.5882, 0.9285, 0.2392], ["Al", 0.5535, 0.4396, 0.6651], ["Al", 0.8241, 0.5424, 0.9526], ["O", 0.9478, 0.9744, 0.9405], ["Dy", 0.9593, 0.6666, 0.4805], ["O", 0.7407, 0.473, 0.2615], ["O", 0.4979, 0.3771, 0.342], ["O", 0.6998, 0.8811, 0.9824], ["O", 0.912, 0.5217, 0.0807], ["Al", 0.8539, 0.8759, 0.0191], ["Dy", 0.4823, 0.2458, 0.0791], ["O", 0.6231, 0.0006, 0.7369], ["O", 0.0649, 0.7593, 0.6172], ["O", 0.1758, 0.3542, 0.535], ["Al", 0.3366, 0.0673, 0.5491], ["Al", 0.5535, 0.9354, 0.6109], ["O", 0.7246, 0.318, 0.4889], ["Dy", 0.6189, 0.688, 0.4414], ["O", 0.2602, 0.9376, 0.5034], ["O", 0.6511, 0.8674, 0.5123], ["O", 0.2852, 0.0102, 0.2427], ["Dy", 0.0274, 0.7432, 0.8099], ["Al", 0.2148, 0.1377, 0.2005], ["O", 0.1364, 0.6549, 0.417], ["O", 0.7287, 0.7077, 0.2808], ["Al", 0.0892, 0.0055, 0.0086], ["Al", 0.7427, 0.4684, 0.5415], ["Al", 0.7593, 0.2402, 0.9484], ["Dy", 0.7354, 0.0834, 0.2073], ["O", 0.4581, 0.8292, 0.6701], ["Al", 0.201, 0.8784, 0.207], ["O", 0.3336, 0.7875, 0.2138], ["O", 0.8815, 0.5928, 0.814], ["Dy", 0.2755, 0.7145, 0.0031], ["Al", 0.2331, 0.2335, 0.9406], ["Al", 0.314, 0.5563, 0.759], ["O", 0.3286, 0.1909, 0.4584], ["Al", 0.1754, 0.2311, 0.44], ["O", 0.1612, 0.6356, 0.1566], ["O", 0.8881, 0.2625, 0.3108], ["O", 0.0231, 0.4537, 0.2742], ["O", 0.0778, 0.8818, 0.2989], ["O", 0.3833, 0.259, 0.8933], ["O", 0.296, 0.5284, 0.3205], ["O", 0.0653, 0.9833, 0.7186], ["O", 0.491, 0.0396, 0.5142], ["O", 0.5412, 0.4242, 0.0952], ["O", 0.7898, 0.3933, 0.9102], ["O", 0.1741, 0.4669, 0.7673], ["O", 0.0754, 0.1016, 0.1273], ["O", 0.128, 0.3453, 0.9882], ["O", 0.4255, 0.7469, 0.4236], ["Dy", 0.4971, 0.1773, 0.7734], ["O", 0.8459, 0.9138, 0.1711], ["Dy", 0.882, 0.2046, 0.4975], ["Dy", 0.526, 0.5477, 0.9494], ["Dy", 0.281, 0.7486, 0.5863], ["O", 0.5691, 0.1695, 0.2355], ["O", 0.5785, 0.5131, 0.5276], ["Dy", 0.0088, 0.2875, 0.1497], ["Dy", 0.5646, 0.221, 0.425], ["O", 0.5175, 0.614, 0.2514], ["O", 0.2584, 0.7058, 0.7896], ["O", 0.8086, 0.2001, 0.8033], ["O", 0.163, 0.8755, 0.0532], ["O", 0.0694, 0.1323, 0.4939], ["O", 0.9336, 0.749, 0.0035], ["O", 0.6088, 0.1906, 0.9442], ["Al", 0.7776, 0.9501, 0.472], ["Al", 0.802, 0.6003, 0.1863], ["O", 0.8867, 0.8501, 0.423], ["O", 0.4964, 0.3002, 0.622], ["Dy", 0.6157, 0.7792, 0.1359], ["O", 0.8659, 0.0235, 0.5801], ["Al", 0.3744, 0.6624, 0.2983], ["O", 0.1597, 0.2478, 0.2897], ["Al", 0.5725, 0.4669, 0.2409], ["Al", 0.876, 0.4134, 0.33], ["Dy", 0.4323, 0.9313, 0.3421], ["Al", 0.1406, 0.5616, 0.2939], ["O", 0.8338, 0.203, 0.076], ["O", 0.3189, 0.5354, 0.9423], ["O", 0.6386, 0.6579, 0.8104], ["O", 0.713, 0.4276, 0.6932], ["Al", 0.1669, 0.4784, 0.9241], ["O", 0.7437, 0.0795, 0.399], ["O", 0.8816, 0.4866, 0.4645], ["Dy", 0.8488, 0.0068, 0.7683], ["Al", 0.1127, 0.3488, 0.6796], ["O", 0.8362, 0.8141, 0.7555]]}, "run_times": ["r²SCAN and HSE06 on the channel's crystal in our DFT code (4 atoms): 11 s on 16 vCPUs (Intel Xeon).", "melt, quench and vibrations of the glass with PET-MAD, 6 runs (110 atoms): 1,160 to 1,350 s each on 4 vCPUs (Intel Xeon).", "r²SCAN relaxation of the glass in our DFT code, 6 runs (110 atoms): 170 to 516 s each on 16 vCPUs (Intel Xeon).", "levels of the glass in our DFT code, once with HSE06 and twice with dielectric-dependent PBE0, 6 runs (110 atoms): 285 to 752 s each on 16 vCPUs (Intel Xeon).", "melt and quench of the insulator on the channel with PET-MAD, 10 runs (297 atoms): 552 to 1,743 s each on 16 vCPUs (AMD EPYC, Intel Xeon).", "r²SCAN relaxation of the stack in our DFT code, 10 runs (387 atoms): 544 to 1,242 s each on 16 vCPUs (Intel Xeon)."]}